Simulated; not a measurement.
{"step": "Sc(Me-amd)* → Sc* + Me-amd*", "abbreviations": {"Me-amd": "N,N'-dimethylacetamidinate, C4H9N2"}, "face": "Al₃Sc(111)", "about": "Part of a network of reactions for the thermal atomic layer deposition of Al3Sc on itself. The slab was cut from the crystal at rev-vdW-DF2's lattice (a = 4.094 Å), and is 7.3 Å thick, with its lowest 50% of atoms held and Al and Sc outermost. In rev-vdW-DF2 it had the lowest surface energy of 9 endings of 5 low-index faces that aren't polar, each in its smallest cell, at chemical potentials midway between those of the film's equilibria with its two neighbouring solids. In rev-vdW-DF2's tests of this slab with Cl, CO and an adatom, a finer k-mesh than the energies' moved an energy of adsorption by up to 0.03 eV (2.3%), a wider cell (where the site was the same) by 0.04 eV (2.8%), and more held layers by 0.11 eV (7.6%), where the percentages are of those energies' mean size.", "method": "Plane-wave PAW DFT in our DFT code. rev-vdW-DF2 made the structures and vibrations, from starts that learned potentials proposed, and r²SCAN+rVV10, optB88-vdW and RPBE are single points on those structures. optB88-vdW is close kin to rev-vdW-DF2, so their agreement shows little, and RPBE has no dispersion, so it binds large fragments too weakly. A star marks what is adsorbed. Each fragment is alone in its cell on a clean face, where a film that grows is crowded and rough. Energies are electronic, with no zero-point energy unless they say so. The slab is Al48Sc16, with its lowest 32 atoms held, in a cell of 1.16 nm² by 25 Å, with a dipole correction. Its k-mesh is 2×2 shifted for structures and 3×3 shifted for energies, which are extrapolated from a Gaussian smearing of 0.2 eV. Each energy had a search for lower electronic states. rev-vdW-DF2's also tested for a magnet, and the other methods have spin only where it found one. Wavenumbers are with the slab held still, so by the reduced mass the stretch of a bond to one of its atoms is too low, by up to about half where that atom is much the lighter. Reactants and products are each at their lowest found, and apart, from runs that aren't among those timed here. Atoms count as bonded within 1.22 times the sum of their covalent radii plus 0.1 Å, and hollows of different stacking aren't told apart.", "search": "The learned potential PET-MAD began 32 scans, and refined the lowest, which it also tried at 24 other places. Another learned potential climbed from 32 copies of the lowest tops. DFT tried 3 of the lowest paths, and a lower one may exist. Moves between sites and conformers are taken to be faster than the step. One calculator jumped between all these structures, which is the likely cause of any warning on its trajectory's energy.", "known_errors": ["Against 15 barriers of small molecules on Ru, Rh, Ir and NiAl, derived from measurements (three are those of functionals that match molecular beams, one of them RPBE), the mean absolute error was 0.41 eV (46% of the mean size) in rev-vdW-DF2, 0.50 (55%) in r²SCAN+rVV10, 0.35 (39%) in optB88-vdW and 0.16 (18%) in RPBE. On average rev-vdW-DF2 put the 7 from the gas 0.56 eV (77%) too low, the 5 splittings on the surface 0.29 eV (31%) too low and the 3 recombinations 0.28 eV (22%) too high. In rev-vdW-DF2, 29 differences between them of over 0.2 eV (0.87 on average) were 58% off, and 86% had the right sign. So rev-vdW-DF2 missed our pass mark (0.2 eV and 25%, with differences under 50% off and 85% right in sign). RPBE met it. Trends between faces are barely tested. No measured case had a halogen, a precursor or a large ligand, or was on Mo or a silicide.", "In all 26 whole reactions that were checked against tabulated enthalpies (of metal halides, carbonyls and RuO₄), all four methods put the way from the gaseous precursor to the film too far uphill, by a mean 1.6 to 1.9 eV a molecule (47% to 57% of the mean size). Their spread doesn't show this error, and how it's shared among the steps is unknown.", "A random 162 steps were searched again on PET-MAD alone, about three times as hard and from another seed. In rev-vdW-DF2 its top was over 0.1 eV lower (about 14% of a typical barrier) in 24, and that much higher in 11. Only 10 of the lower ones were converged saddles that lead to the products, and those were at most 0.5 eV lower.", "As a test of the program alone, VASP made r²SCAN+rVV10 single points on the same structures for 1099 steps of smaller fragments without spin. Its barriers differed from our DFT code's by a mean 0.004 eV (0.6% of their mean size), and by at most 0.03."], "outcome": "The top is a saddle that was converged on DFT's forces, with a negative curvature along its mode. DFT relaxations from its two sides gave the structures before and after it. Those could stop at 0.05 eV/Å, so either may be a shelf and no true minimum.", "top_above_the_reactants_eV": {"rev-vdW-DF2": 1.77, "r²SCAN+rVV10": 2.05, "optB88-vdW": 1.75, "RPBE": 2.11, "range": "0.36 eV, 19% of their mean size (0.30 eV without RPBE)"}, "reaction_energy_eV": {"rev-vdW-DF2": 0.98, "r²SCAN+rVV10": 1.11, "optB88-vdW": 0.98, "RPBE": 1.74, "range": "0.76 eV, 63% of their mean size (0.13 eV without RPBE)", "signs": "agree"}, "rates": {"about": "By transition-state theory, at kT/h over the highest in free energy of the top and the two sides, with no tunnelling, diffusion or count of equivalent paths. Where two fragments meet, a constant is per site, and is to be multiplied by both coverages. The adsorbate's atoms vibrate harmonically on a rigid slab, with imaginary modes and those under 50 cm⁻¹ raised to that, which understates the entropy of what is loosely bound.", "°C": [200, 300, 400], "forward": {"rev-vdW-DF2_zero_point_change_to_the_top_eV": -0.02, "rev-vdW-DF2_prefactor_over_the_top_at_300_°C_per_s": "4.5e+11", "log10_rate_constant_per_s": {"rev-vdW-DF2": [-6.9, -3.7, -1.4], "r²SCAN+rVV10": [-9.9, -6.1, -3.5], "optB88-vdW": [-6.7, -3.5, -1.3], "RPBE": [-10.5, -6.6, -3.9], "range": [3.8, 3.1, 2.6], "range_without_RPBE": [3.2, 2.6, 2.2]}}, "backward": {"rev-vdW-DF2_zero_point_change_to_the_top_eV": 0.0, "rev-vdW-DF2_prefactor_over_the_top_at_300_°C_per_s": "5.1e+13", "log10_rate_constant_per_s": {"rev-vdW-DF2": [5.3, 6.8, 7.8], "r²SCAN+rVV10": [3.7, 5.5, 6.7], "optB88-vdW": [5.5, 6.9, 8.0], "RPBE": [9.8, 10.5, 11.0], "range": [6.1, 5.0, 4.3], "range_without_RPBE": [1.8, 1.4, 1.3]}}}, "in_rev-vdW-DF2": {"apart": {"Sc(Me-amd)*": "Sc to 3 Al", "Sc*": "Sc to 3 Al", "Me-amd*": "N to 1 Al and 1 Sc (×2); C to 1 Al and 1 Sc"}, "along_the_path": {"before": {"eV_against_the_top_on_the_structures_mesh": -1.63, "parting_Sc1–N6_Å": 2.17, "bonded": "Sc to 3 Al and 1 Sc; N to 1 Sc"}, "top": {"eV_against_the_top_on_the_structures_mesh": 0.0, "parting_Sc1–N6_Å": 2.86, "bonded": "Sc to 4 Al and 2 Sc; N to 1 Al; N to 1 Sc"}, "after": {"eV_against_the_top_on_the_structures_mesh": -0.37, "parting_Sc1–N6_Å": 4.65, "bonded": "Sc to 3 Al; N to 1 Al; N to 1 Sc"}}, "at_the_top": {"bonds_to_the_slab_Å": {"Sc1–Al(s)": [2.52, 3.14, 3.15, 3.42], "Sc1–Sc(s)": [3.53, 3.55], "N6–Al(s)": [1.99], "N12–Sc(s)": [2.27]}, "own_bonds_Å": {"Sc1–C2": 2.81, "C2–N6": 1.46, "N6–C7": 1.37, "C7–C8": 1.51, "C7–N12": 1.32, "N12–C13": 1.47}, "bader_charge_e": -0.05, "bader_charges_e": {"Sc1": 0.92, "C2": 0.28, "N6": -1.36, "C7": 1.0, "C8": 0.01, "N12": -1.21, "C13": 0.3}, "work_function_eV": {"clean": 4.43, "with_it": 2.92}, "d_band_centre_of_the_bonded_atoms_when_clean_eV": 1.95, "largest_move_of_a_slab_atom_Å": 0.62, "wavenumbers_cm-1": "83i 39 63 80 83 98 126 148 166 210 219 233 244 292 336 399 513 553 593 790 939 1000 1017 1061 1070 1082 1125 1129 1322 1353 1382 1384 1400 1409 1416 1434 1449 1453 1528 2740 2836 2876 2910 2926 2939 2963 2987 3077", "structure_Å": "Sc1 0.00 0.00 1.87; C2 2.40 -0.92 3.02; H3 1.77 -0.68 3.91; H4 1.80 -1.58 2.35; H5 3.23 -1.56 3.37; N6 2.82 0.26 2.27; C7 3.47 1.25 2.95; C8 3.42 1.24 4.45; H9 3.96 2.09 4.89; H10 3.87 0.32 4.85; H11 2.38 1.28 4.81; N12 4.10 2.18 2.26; C13 4.73 3.29 2.99; H14 5.17 3.99 2.26; H15 4.00 3.87 3.58; H16 5.55 2.95 3.63; Sc(s) 1.59 -2.31 -0.27; Sc(s) -1.23 2.63 -0.17; Al(s) -1.25 -2.31 0.15; Al(s) -2.65 0.17 0.19; Al(s) 3.03 0.13 0.29; Al(s) 0.40 0.27 -0.60; Sc(s) 4.50 2.67 0.08"}}, "run_times": ["a search for a fragment's poses with the learned potential PET-MAD (80 atoms): 740 s on 16 vCPUs (Intel Xeon).", "a search for a step's saddles with the learned potential PET-MAD (80 atoms): 2,583 s on 16 vCPUs (AMD EPYC).", "rev-vdW-DF2 search for a saddle and its ends in our DFT code, with the learned potential PET-MAD choosing the steps, 2 runs (80 atoms): 305 to 5,176 s each on 16 vCPUs (AMD EPYC).", "rev-vdW-DF2 relaxation of a slab in our DFT code (64 atoms): 17 s on 16 vCPUs (AMD EPYC).", "rev-vdW-DF2 single point on a slab in our DFT code, with a search for lower electronic states, 3 runs (64 to 80 atoms): 14 to 147 s each on 16 vCPUs (AMD EPYC).", "r²SCAN+rVV10 single point on a slab in our DFT code, with a search for lower electronic states, 2 runs (64 to 80 atoms): 59 to 67 s each on 16 vCPUs (AMD EPYC).", "optB88-vdW single point on a slab in our DFT code, with a search for lower electronic states, 2 runs (64 to 80 atoms): 23 to 33 s each on 16 vCPUs (AMD EPYC).", "RPBE single point on a slab in our DFT code, with a search for lower electronic states, 2 runs (64 to 80 atoms): 12 to 24 s each on 16 vCPUs (AMD EPYC).", "searches for saddles and their ends with a learned potential, and not DFT (80 atoms): 32 s on one shared H100.", "rev-vdW-DF2 force constants of an adsorbate by finite differences in our DFT code, 3 runs (80 atoms): 289 to 401 s each on 16 vCPUs (AMD EPYC)."]}